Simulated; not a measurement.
{"material": "amorphous SiO₂/largely crystalline HfO₂ with an oxide layer of Th", "family": "dipole layers between amorphous silica and largely crystalline hafnia", "design": {"dopant": "Th", "codopant": null, "share": 50}, "added_cations_1e14_per_cm2": {"Th": 7.26}, "method": "Learned potentials made this structure. NEP89 quenched the two films, and PET-MAD relaxed them, and then, with every mass set to 25 u, melted the middle of the stack at 5000 K, held it at 3200 K for 4.5 ps, cooled it to 1400 K in 9 ps and then to 100 K, and relaxed it. r²SCAN at 500 eV (PAW, Γ point, dipole correction) then relaxed it for up to 12 steps, towards 0.12 eV/Å. Atoms tagged 0 stayed where the potentials put them, and those tagged 2 moved as one body. The undoped stacks' and crystalline oxides' values were calculated beforehand in the DFT code, with the same PAW files. A threshold shift is the vacuum step of a blank, which is the same stack with a layer of HfO₂, less this stack's.", "check_against_measurements": "This method missed its check: for six elements, differences between mean shifts were 0.32 V off, where 0.25 was allowed and predicting no change gives 0.44. That supports a large change's direction, and not its size. The other quantities are unchecked. No measured shift was compared for Th.", "limits": "There is no silicon channel, gate metal or fixed charge, and the layer was put at the interface by hand. The potentials have no explicit long-range electrostatics. PET-MAD's energies favour large dipoles more than r²SCAN's do, so it probably exaggerates differences between layers. The slab's free faces can set its gap. The melt's height is fixed by an assumed volume for each oxide, which the added thickness mostly repeats.", "note": "This is one small glass. Its step scatters from glass to glass by 0.6 to 1.2 V, depending on the layer, so only the mean of many is a prediction. A state's shares are as the DFT code divides it among the atoms, and another division would give other shares.", "zero_of_the_shifts": "The blank only adds HfO₂ to HfO₂, which should shift nothing, yet its vacuum step lies 0.26 ± 0.05 V from that of the stack with no layer, for an unknown cause. So the zero of these shifts is unsure by about that much, and those from the blank were mostly more negative than the measured ones.", "threshold_shift_of_all_cells_V": {"mean": -0.469, "standard_error": 0.066, "cells": 127, "mean_from_the_stack_with_no_layer": -0.197}, "r2SCAN": {"vacuum_step_hafnia_less_silica_eV": -1.166, "slab_gap_eV": 4.485, "highest_filled_state_shares": {"Si": 0.0, "O": 0.95, "Hf": 0.04, "Th": 0.0}, "lowest_empty_state_shares": {"Si": 0.02, "O": 0.47, "Hf": 0.1, "Th": 0.41}, "threshold_shift_V": -0.612, "largest_force_left_eV_per_angstrom": 0.376, "dopants": {"Th": {"effective_coordination_number": 5.3, "oxygen_bond_angstrom": 2.331, "share_of_its_oxygens_on_Si": 0.45, "share_of_its_oxygens_on_Hf": 0.52}}, "Si_O_Si_bridges": 41, "oxygens_on_one_Si": 14, "O_O_bonds": 0}, "structure_from_the_learned_potentials": {"cell_angstrom": [10.5, 10.5, 30.0], "elements": "Si O O Si O O O O O O O O O O Si O O O O Si O Si O Si O O O Si O O Si O Si Si O O O O O Si O O Si Si Si Si Si O O O O O O Si Si O O O Si Si Si Si O O O O O O Si Si O O O O O Hf O O Hf Hf O O O Hf Hf O Hf O Hf O O Hf O O O O O O O O O O Hf Hf O Hf O Hf Hf Hf O O Hf O O O O O O O O Hf O O O O O O Hf O O Hf O Hf Hf O Hf O Hf Hf Hf O O O O O Th O Th Th Th O O O Th O O O O O O Th O O Th O Th O", "tags": "011000001100101101111111010100100110011011101011111001101100001100000110122221121212221222111222221221211121111121112211121121211222111122212122111111111111111111111111", "positions_angstrom": [[5.218, 5.362, 8.086], [1.15, 5.668, 11.587], [8.034, 3.766, 9.294], [4.324, 3.213, 6.197], [1.137, 1.319, 6.013], [6.629, 0.207, 6.215], [0.399, 10.289, 8.167], [4.559, 6.758, 7.527], [2.466, 3.669, 10.272], [1.187, 3.195, 12.544], [2.836, 3.386, 5.555], [2.194, 7.564, 6.743], [1.075, 9.11, 10.135], [7.838, 1.337, 8.333], [1.405, 2.835, 9.418], [9.371, 5.842, 10.286], [4.456, 1.588, 6.326], [9.014, 8.986, 9.834], [5.036, 6.9, 11.854], [9.282, 5.985, 14.597], [5.081, 5.414, 9.701], [4.436, 9.788, 9.506], [3.451, 10.455, 10.653], [6.284, 2.821, 11.899], [0.028, 6.51, 5.594], [7.553, 2.736, 17.124], [10.154, 7.907, 7.748], [10.121, 6.159, 11.709], [5.563, 3.87, 5.321], [4.366, 4.037, 7.62], [4.031, 8.484, 15.965], [4.326, 9.26, 6.374], [7.028, 4.199, 6.023], [9.356, 4.672, 9.155], [7.598, 2.619, 12.856], [3.38, 8.829, 8.739], [7.637, 2.713, 6.231], [5.575, 8.978, 10.284], [1.494, 0.161, 12.323], [1.472, 2.885, 6.292], [3.54, 4.869, 12.091], [7.453, 7.848, 11.699], [5.885, 8.247, 11.693], [0.607, 7.782, 6.425], [2.047, 4.3, 11.725], [0.201, 0.11, 6.546], [8.796, 8.738, 11.437], [6.105, 4.447, 11.861], [8.124, 5.027, 15.184], [4.961, 2.237, 12.597], [5.586, 9.276, 12.906], [1.792, 2.91, 7.883], [9.182, 0.542, 6.234], [4.887, 5.378, 11.332], [7.932, 2.181, 9.702], [9.522, 5.233, 7.644], [6.494, 2.1, 10.469], [1.311, 1.335, 10.004], [10.381, 8.952, 8.98], [7.81, 1.194, 6.731], [5.103, 0.162, 6.767], [3.623, 8.076, 7.314], [0.032, 3.65, 9.535], [9.092, 1.734, 10.723], [5.194, 0.178, 8.375], [0.514, 9.245, 5.71], [6.644, 5.122, 7.318], [0.252, 3.848, 5.818], [9.777, 5.136, 6.057], [1.774, 10.466, 10.738], [5.683, 8.516, 15.91], [8.309, 4.967, 5.335], [0.294, 9.821, 21.006], [5.52, 8.483, 22.854], [5.521, 5.764, 22.67], [2.023, 7.019, 24.252], [2.022, 5.765, 22.67], [5.462, 9.979, 19.007], [8.997, 5.787, 20.587], [5.518, 1.763, 24.243], [9.159, 1.763, 18.838], [3.768, 0.47, 24.608], [7.26, 9.9, 20.992], [7.269, 9.601, 23.14], [0.27, 4.356, 23.158], [2.017, 3.238, 22.861], [3.766, 8.669, 19.294], [7.266, 2.911, 24.677], [9.016, 1.764, 24.246], [9.019, 3.242, 22.865], [0.288, 4.597, 21.033], [3.905, 3.395, 19.271], [7.342, 1.901, 20.606], [7.268, 8.165, 24.674], [2.013, 0.515, 22.657], [9.023, 5.77, 22.676], [9.016, 0.516, 22.657], [2.021, 8.486, 22.854], [9.032, 4.448, 19.059], [0.267, 2.91, 24.679], [5.518, 0.513, 22.656], [0.111, 7.087, 20.348], [3.769, 4.353, 23.15], [2.06, 0.816, 20.652], [9.102, 9.519, 19.063], [5.605, 6.094, 20.414], [3.771, 8.167, 24.673], [2.033, 6.052, 20.554], [5.572, 0.782, 20.557], [0.226, 3.211, 19.293], [3.55, 9.39, 17.241], [7.502, 7.039, 19.993], [5.52, 7.017, 24.253], [6.063, 0.904, 14.725], [9.81, 10.237, 14.464], [3.768, 9.877, 20.991], [7.266, 0.469, 24.613], [3.773, 5.722, 24.625], [1.732, 4.768, 18.986], [2.869, 1.56, 14.935], [0.246, 1.842, 20.778], [3.77, 9.602, 23.136], [7.252, 4.655, 21.016], [2.133, 2.206, 19.102], [7.27, 5.722, 24.63], [3.81, 7.166, 20.79], [9.02, 8.488, 22.862], [2.006, 10.022, 19.085], [9.015, 0.503, 20.542], [5.52, 3.238, 22.858], [0.278, 5.723, 24.633], [2.016, 1.763, 24.245], [2.194, 7.334, 18.866], [0.45, 8.652, 19.106], [7.238, 3.251, 19.106], [0.523, 0.1, 16.751], [0.271, 9.604, 23.138], [0.265, 0.469, 24.613], [9.022, 7.02, 24.258], [9.372, 1.348, 16.804], [7.269, 4.356, 23.155], [0.313, 5.96, 15.263], [3.767, 2.911, 24.674], [0.274, 8.166, 24.672], [0.444, 2.798, 17.209], [10.028, 7.777, 11.942], [0.495, 8.688, 15.281], [5.444, 2.137, 18.907], [7.004, 3.098, 15.043], [2.432, 1.265, 16.994], [7.073, 8.711, 18.284], [3.322, 6.99, 16.113], [3.353, 3.674, 17.228], [9.42, 5.515, 13.017], [9.935, 1.595, 12.755], [8.91, 7.603, 14.74], [3.707, 4.665, 20.879], [5.28, 7.379, 18.758], [9.035, 2.151, 14.967], [3.16, 9.175, 14.731], [8.584, 10.068, 12.306], [3.911, 0.481, 13.387], [8.024, 10.23, 16.659], [3.837, 1.921, 20.827], [1.959, 5.488, 16.872], [0.16, 7.87, 17.26], [7.378, 9.61, 14.531], [5.632, 4.642, 19.014]]}, "structure_after_r2SCAN": {"cell_angstrom": [10.5, 10.5, 30.0], "elements": "Si O O Si O O O O O O O O O O Si O O O O Si O Si O Si O O O Si O O Si O Si Si O O O O O Si O O Si Si Si Si Si O O O O O O Si Si O O O Si Si Si Si O O O O O O Si Si O O O O O Hf O O Hf Hf O O O Hf Hf O Hf O Hf O O Hf O O O O O O O O O O Hf Hf O Hf O Hf Hf Hf O O Hf O O O O O O O O Hf O O O O O O Hf O O Hf O Hf Hf O Hf O Hf Hf Hf O O O O O Th O Th Th Th O O O Th O O O O O O Th O O Th O Th O", "tags": "011000001100101101111111010100100110011011101011111001101100001100000110122221121212221222111222221221211121111121112211121121211222111122212122111111111111111111111111", "positions_angstrom": [[5.218, 5.362, 8.086], [1.197, 5.643, 11.594], [8.055, 3.745, 9.309], [4.324, 3.213, 6.197], [1.137, 1.319, 6.013], [6.629, 0.207, 6.215], [0.399, 10.289, 8.167], [4.559, 6.758, 7.527], [2.506, 3.656, 10.278], [1.304, 3.188, 12.612], [2.836, 3.386, 5.555], [2.194, 7.564, 6.743], [1.092, 9.11, 10.126], [7.838, 1.337, 8.333], [1.433, 2.836, 9.424], [9.412, 5.835, 10.27], [4.456, 1.588, 6.326], [9.029, 8.982, 9.854], [5.083, 6.885, 11.858], [9.358, 5.849, 14.587], [5.093, 5.415, 9.698], [4.478, 9.746, 9.486], [3.51, 10.428, 10.635], [6.345, 2.814, 11.93], [0.028, 6.51, 5.594], [7.946, 2.522, 17.053], [10.154, 7.907, 7.748], [10.159, 6.114, 11.7], [5.563, 3.87, 5.321], [4.366, 4.037, 7.62], [4.099, 8.166, 15.754], [4.326, 9.26, 6.374], [7.028, 4.199, 6.023], [9.375, 4.653, 9.155], [7.662, 2.592, 12.873], [3.38, 8.829, 8.739], [7.637, 2.713, 6.231], [5.625, 8.881, 10.184], [1.587, 0.135, 12.304], [1.472, 2.885, 6.292], [3.596, 4.854, 12.113], [7.498, 7.816, 11.702], [5.935, 8.222, 11.627], [0.607, 7.782, 6.425], [2.106, 4.281, 11.737], [0.201, 0.11, 6.546], [8.85, 8.695, 11.455], [6.164, 4.435, 11.831], [8.202, 4.912, 15.196], [5.033, 2.251, 12.666], [5.637, 9.332, 12.756], [1.792, 2.91, 7.883], [9.182, 0.542, 6.234], [4.936, 5.361, 11.33], [7.956, 2.158, 9.717], [9.522, 5.233, 7.644], [6.528, 2.067, 10.505], [1.366, 1.326, 9.998], [10.381, 8.952, 8.98], [7.81, 1.194, 6.731], [5.103, 0.162, 6.767], [3.623, 8.076, 7.314], [0.06, 3.646, 9.552], [9.13, 1.691, 10.711], [5.194, 0.178, 8.375], [0.514, 9.245, 5.71], [6.644, 5.122, 7.318], [0.252, 3.848, 5.818], [9.777, 5.136, 6.057], [1.827, 10.451, 10.714], [5.683, 8.17, 15.342], [8.309, 4.967, 5.335], [0.826, 9.699, 20.887], [6.028, 8.312, 22.706], [6.029, 5.593, 22.522], [2.531, 6.848, 24.103], [2.53, 5.594, 22.522], [5.89, 9.875, 18.846], [9.512, 5.612, 20.462], [6.026, 1.592, 24.095], [9.688, 1.7, 18.653], [4.276, 0.299, 24.46], [7.746, 9.717, 20.791], [7.777, 9.43, 22.992], [0.778, 4.185, 23.009], [2.525, 3.067, 22.713], [4.278, 8.483, 19.182], [7.774, 2.739, 24.529], [9.525, 1.592, 24.098], [9.528, 3.07, 22.716], [0.832, 4.434, 20.839], [4.399, 3.225, 19.074], [7.848, 1.741, 20.482], [7.777, 7.994, 24.525], [2.521, 0.344, 22.508], [9.532, 5.598, 22.528], [9.524, 0.345, 22.509], [2.53, 8.314, 22.705], [9.518, 4.334, 18.895], [0.776, 2.739, 24.531], [6.026, 0.341, 22.508], [0.551, 6.944, 20.27], [4.278, 4.182, 23.002], [2.553, 0.697, 20.51], [9.652, 9.572, 18.985], [6.085, 5.907, 20.285], [4.279, 7.996, 24.524], [2.52, 5.878, 20.346], [6.038, 0.629, 20.41], [0.734, 3.11, 19.083], [3.981, 9.041, 17.135], [8.008, 6.879, 20.015], [6.029, 6.846, 24.104], [6.184, 0.762, 14.77], [9.959, 10.18, 14.577], [4.266, 9.725, 20.865], [7.774, 0.298, 24.464], [4.281, 5.551, 24.476], [2.23, 4.682, 18.648], [3.036, 1.547, 14.878], [0.75, 1.744, 20.623], [4.279, 9.43, 22.988], [7.756, 4.451, 20.871], [2.604, 2.058, 18.909], [7.779, 5.551, 24.482], [4.326, 6.971, 20.664], [9.529, 8.317, 22.714], [2.518, 9.934, 18.938], [9.555, 0.49, 20.42], [6.028, 3.066, 22.71], [0.786, 5.551, 24.485], [2.524, 1.592, 24.096], [2.616, 7.323, 18.902], [0.955, 8.526, 19.059], [7.745, 3.111, 18.999], [0.892, -0.016, 16.713], [0.78, 9.432, 22.99], [0.773, 0.297, 24.465], [9.531, 6.849, 24.11], [9.64, 1.114, 16.597], [7.778, 4.184, 23.007], [0.398, 5.747, 15.2], [4.276, 2.74, 24.525], [0.783, 7.995, 24.524], [0.955, 2.818, 16.959], [10.081, 7.732, 11.939], [0.636, 8.503, 15.316], [5.953, 1.995, 18.811], [7.108, 2.957, 15.081], [2.908, 0.868, 16.898], [7.685, 8.622, 18.509], [3.294, 6.728, 15.859], [3.935, 3.304, 17.002], [9.44, 5.447, 12.981], [10.005, 1.516, 12.757], [9.013, 7.474, 14.768], [4.177, 4.489, 20.684], [5.854, 7.253, 18.69], [9.216, 2.089, 14.871], [3.144, 9.137, 14.759], [8.684, 10.001, 12.366], [3.985, 0.427, 13.315], [8.259, 10.083, 16.647], [4.316, 1.783, 20.665], [2.235, 4.713, 16.343], [0.261, 7.813, 17.316], [7.433, 9.429, 14.536], [6.128, 4.49, 18.845]]}, "run_times": ["melt and quench of 2 cells with the learned potential PET-MAD, 64 runs (168 atoms): 2,776 to 5,001 s each on 4 vCPUs (AMD EPYC, Intel Xeon).", "r²SCAN relaxation, 127 runs (168 atoms): 162 to 802 s each on 16 vCPUs (AMD EPYC, Intel Xeon).", "HSE06 single point, 4 runs (168 atoms): 509 to 933 s each on 16 vCPUs (AMD EPYC, Intel Xeon)."]}